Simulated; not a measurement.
{"formula": "Mg4FeO5", "space_group": "P-1", "property": "Bader charges", "method": {"name": "r²SCAN+U (U = 2.5 eV on Fe), with Bader's analysis of the density", "program": "our DFT code", "known_error": "In our tests on over 100 crystals, our DFT code's and VASP's mean charges of an element differed by 0.01 e in the median, and by about 0.3 e at most, in perchlorates, where our DFT code's match a calculation with all the electrons."}, "notes": ["Sites are numbered by element in the order of the structure's list, and are given only where an element's atoms differ by 0.05 e or more.", "A Bader charge is not an oxidation state: in a salt it's usually smaller, and in an alloy it also counts how the atoms share the space.", "Our own script averages the atoms' charges, and gives any maximum of the density on a bond between two like atoms of a non-metal or metalloid to those atoms.", "The remaining notes are on the crystal's structure and ground state.", "The crystal's structure is within 0.1 Å of space group Immm.", "In our tests on oxides, the gap in r²SCAN with a U missed measured ones by 0.5 eV on average, and was about as often too wide as too narrow.", "r²SCAN+U can choose the wrong magnetic order, or give one to a crystal that really has none.", "With a U, an order of the d orbitals can distort a crystal far more than it really does."], "caution": "The crystal's structure or ground state is in some doubt; see the notes after the results.", "structure": {"cell": {"a": 2.99, "b": 4.23, "c": 7.914, "alpha": 105.17, "beta": 100.26, "gamma": 90.26}, "sites": [["Mg", "2i", 0.2042, 0.2018, 0.4023], ["Mg", "2i", 0.3981, 0.3965, 0.7982], ["Fe", "1a", 0, 0, 0], ["O", "1c", 0, 0.5, 0], ["O", "2i", 0.2015, 0.7006, 0.3992], ["O", "2i", 0.3845, 0.8921, 0.7909]], "relaxed_in": "r²SCAN+U (U = 2.5 eV on Fe)", "starting_structure": "a calculated one from the Materials Project"}, "values": {"mean_charges_e": {"Mg": 1.75, "Fe": 1.4, "O": -1.68}, "charges_of_unlike_sites_e": {"O1": -1.63, "O2": -1.74, "O3": -1.64}, "mean_basin_volumes_Å3": {"Mg": 4.5, "Fe": 9.0, "O": 13.6}}, "ground_state": {"method": "r²SCAN+U", "program": "our DFT code", "energy_above_hull_meV_per_atom": 11, "magnetic_order": "antiferromagnetic"}, "notes_on_the_results": {"notes": ["The remaining notes are on the crystal's structure and ground state.", "The crystal's relaxation began in space group Immm with 10 atoms in the primitive cell, and didn't keep that symmetry.", "The lowest calculated mixture of competing phases rests on the fitted energy of Fe, with which that metal's compounds are usually off by 0.1 eV for each of its atoms, and seldom by over 0.3. Alloys and other metal-rich compounds of Fe are left out in r²SCAN+U, and one of them might lower the mixture."]}, "run_times": {"this_property": ["Our DFT code, r²SCAN+U single point with Bader charges (20 atoms, 260 k-points, spin-polarised): 40 s on 16 vCPUs (AMD EPYC)."]}}